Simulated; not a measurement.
{"formula": "AuBiSb2", "space_group": "C2/m", "property": "optical response and colour of a metal", "method": {"name": "r²SCAN+rVV10", "program": "dft", "known_error": "In our tests on 21 metals, its reflectance near 633 nm missed the measured one by 4 percentage points in the median, but by 19 to 28 in copper, TiN and AuAl₂, and in an earlier test by 38 in VN."}, "notes": ["The spectrum is that of independent particles, without local fields or spin–orbit coupling. The free electrons' damping isn't calculated, but taken as 0.1 eV. The transitions between bands are smeared by 0.1 eV, and their lifetimes, which would smooth peaks and dips, are left out.", "A reflectance is a flat surface's at normal incidence, and the colour is that of its mirror reflection in daylight. They and ε are means over polarisations. The film is free-standing and has that mean ε, and the sunlight is AM1.5G. The sphere is far smaller than the wavelength, and a value for a range is a mean over photon energy.", "r²SCAN+rVV10 puts the filled d bands of Au too high, so any transitions from them begin too low, in a true metal by some tenths of an eV.", "The lowest plasmon is taken as the first energy at which ε₁ rises through zero with an ε₂ under 2, or under 5 if that zero is sharp. The strongest peak of energy loss can lie far higher. Over 8 eV ε₁ often grazes zero, so the plasmon can be many eV wide, and another zero could have counted. Its energy hasn't been tested against measurement."], "values": {"unscreened_plasma_energy_of_free_electrons_eV": 7.28, "least_unscreened_plasma_energy_over_polarisations_eV": 6.29, "polarisation_of_plasmon_and_onset": "in the direction in which the crystal conducts best", "lowest_plasmon_eV": 15.08, "interband_onset_eV": null, "reflectance_percent": {"450 nm": 81, "550 nm": 83, "633 nm": 84, "650 nm": 84}, "permittivity_at_633_nm": {"ε1": -35, "ε2": 25}, "interband_ε2": {"0.5 eV": 85, "0.75 eV": 80, "1 eV": 65, "1.25 eV": 61, "1.5 eV": 56, "2 eV": 22, "3 eV": 7.2, "5 eV": 3.9}, "plasmonic_quality_−ε1/ε2_at_633_nm": 1.4, "colour_CIELAB": {"L*": 93, "a*": 0, "b*": 1, "C*": 1}, "sunlight_absorbed_by_an_opaque_piece_percent": 18, "daylight_through_a_10_nm_film_percent": 14, "width_of_hyperbolic_range_eV": 0.0, "absorption_of_a_small_sphere_in_water_um2_per_um3": {"400 to 700 nm": 7.0, "700 to 1350 nm": 1.7}, "mean_interband_ε2_from_800_to_2500_nm": 69}, "structure": {"cell": {"a": 12.5, "b": 4.137, "c": 4.395, "beta": 109.17}, "sites": [["Au", "2a", 0, 0, 0], ["Bi", "2d", 0, 0.5, 0.5], ["Sb", "4i", 0.2311, 0, 0.205]], "relaxed_in": "r²SCAN+rVV10", "starting_structure": "a calculated one from the Alexandria database"}, "ground_state": {"method": "r²SCAN+rVV10", "program": "dft", "energy_above_hull_meV_per_atom": 53, "magnetic_order": "none"}, "notes_on_the_results": {"notes": ["The free electrons' plasma energy is 7.28 eV (8.3 nearly perpendicular to the bc plane, 7.0 along b and 6.3 at 3° from c). The plasmon is given for light polarised in the direction in which the crystal conducts best. With the transitions between bands, the lowest plasmon lies at 15.08 eV, where that polarisation's ε₁ rises through zero and ε₂, with the free electrons' part, is 0.65.", "Up to 8 eV, the mean ε₂ of the transitions between bands has local peaks of 85 at 0.6 eV and 4.5 at 5.6 eV. For light polarised in the direction in which the crystal conducts best, the ε₂ of the transitions between bands is already over 1 at 0.3 eV, the lowest energy that is looked at, so no onset is given. A clear window, in which it stays under 1 just above the plasmon, is looked for only where the plasmon lies under 5 eV.", "The absorption of a small sphere of it in water has no strong, clear peak between 0.5 and 5 eV, but rises to 130 μm² per μm³ by 5 eV. The sphere's plasmon needs ε₁ near −3.5 and a small ε₂.", "From 0.81 eV to 1.01 eV, ε₁ is negative for one polarisation and positive for another. But to count as hyperbolic it has to be larger in size than ε₂ in both, and no such range is 0.05 eV wide. Within that stretch it comes nearest at 0.90 eV, where ε is −91 + 73i nearly perpendicular to the bc plane and 2.4 + 80i at 5° from c."]}, "run_times": {"this_property": ["r²SCAN+rVV10 single point with independent-particle optics (4 atoms, 576 k-points, 65 bands, k·p interpolation between the k-points): 67 s on 4 vCPUs (AMD EPYC)."]}}